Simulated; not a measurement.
{"formula": "Pd2Pt4Ag", "space_group": "C2/m", "property": "Bader charges", "method": {"name": "r²SCAN, with Bader's analysis of the density", "program": "our DFT code", "known_error": "In our tests on over 100 crystals, our DFT code's and VASP's mean charges of an element differed by 0.01 e in the median, and by about 0.3 e at most, in perchlorates, where our DFT code's match a calculation with all the electrons."}, "notes": ["Sites are numbered by element in the order of the structure's list, and are given only where an element's atoms differ by 0.05 e or more.", "A Bader charge is not an oxidation state: in a salt it's usually smaller, and in an alloy it also counts how the atoms share the space.", "Our own script averages the atoms' charges, and gives any maximum of the density on a bond between two like atoms of a non-metal or metalloid to those atoms.", "Electrons between the atoms, as in an electride, count as an atom's unless the density has a maximum there.", "The values leave out spin–orbit coupling."], "structure": {"cell": {"a": 8.738, "b": 3.962, "c": 6.299, "beta": 99.06}, "sites": [["Pd", "4i", 0.2867, 0, 0.8585], ["Pt", "4i", 0.1443, 0, 0.4306], ["Pt", "4i", 0.4286, 0, 0.2908], ["Ag", "2a", 0, 0, 0]], "relaxed_in": "r²SCAN", "starting_structure": "a calculated one from the Alexandria database"}, "values": {"mean_charges_e": {"Pd": 0.07, "Pt": -0.09, "Ag": 0.24}, "charges_of_unlike_sites_e": {"Pt1": -0.06, "Pt2": -0.12}, "mean_basin_volumes_Å3": {"Pd": 14.6, "Pt": 16.1, "Ag": 14.1}}, "ground_state": {"method": "r²SCAN", "program": "our DFT code", "energy_above_hull_meV_per_atom": 40, "magnetic_order": "none"}, "run_times": {"this_property": ["Our DFT code, r²SCAN single point with Bader charges (7 atoms, 810 k-points): 40 s on 4 vCPUs (AMD EPYC)."]}}